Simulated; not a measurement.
{"fragment": "TaCp(CO)", "formula": "TaC6H5O", "abbreviations": {"Cp": "cyclopentadienyl, C5H5"}, "face": "Al₃Ta(110)", "about": "Part of a network of reactions for the thermal atomic layer deposition of Al3Ta on itself. The slab was cut from the crystal at rev-vdW-DF2's lattice (a = 3.846, c = 8.550 Å), and is 8.1 Å thick, with its lowest 57% of atoms held and Al outermost. In rev-vdW-DF2 it had the lowest surface energy of 23 endings of 9 low-index faces that aren't polar, each in its smallest cell, at chemical potentials midway between those of the film's equilibria with its two neighbouring solids. In rev-vdW-DF2's tests of this slab with Cl, CO and an adatom, a finer k-mesh than the energies' moved an energy of adsorption by up to 0.01 eV (0.7%), a wider cell (where the site was the same) by 0.01 eV (0.6%), and more held layers by 0.04 eV (2.3%), where the percentages are of those energies' mean size.", "method": "Plane-wave PAW DFT. rev-vdW-DF2 made the structures and vibrations, from starts that learned potentials proposed, and r²SCAN+rVV10, optB88-vdW and RPBE are single points on those structures. optB88-vdW is close kin to rev-vdW-DF2, so their agreement shows little, and RPBE has no dispersion, so it binds large fragments too weakly. A star marks what is adsorbed. Each fragment is alone in its cell on a clean face, where a film that grows is crowded and rough. Energies are electronic, with no zero-point energy unless they say so. The slab is Al66Ta18, with its lowest 48 atoms held, in a cell of 1.40 nm² by 25 Å, with a dipole correction. Its k-mesh is 2×2 shifted for structures and 3×3 for energies, which are extrapolated from a Gaussian smearing of 0.2 eV. Each energy had a search for lower electronic states. rev-vdW-DF2's also tested for a magnet, and the other methods have spin only where it found one. Free molecules and solids were relaxed in rev-vdW-DF2 too, in cells and meshes of their own, and each method has one cutoff for them and the slab. Atoms count as bonded within 1.22 times the sum of their covalent radii plus 0.1 Å, and hollows of different stacking aren't told apart. Wavenumbers are with the slab held still, so by the reduced mass the stretch of a bond to one of its atoms is too low, by up to about half where that atom is much the lighter.", "search": "The learned potential PET-MAD relaxed 112 starts, which were made by docking it at random sites. It then tried 96 changes to the lowest. Another learned potential relaxed 144 more starts. DFT relaxed 5 of the proposed structures.", "known_errors": ["Against 9 binding energies of H, O and small molecules on Ru, Rh and Ir, derived from measurements, the mean absolute error was 0.33 eV (29% of the mean size) in rev-vdW-DF2, 0.49 (43%) in r²SCAN+rVV10, 0.33 (29%) in optB88-vdW and 0.29 (25%) in RPBE. In rev-vdW-DF2, all of them were too strong. RPBE's error is mostly that of NH₃ and two alkanes, which it binds too weakly or not at all. In rev-vdW-DF2, 7 differences between them of over 0.2 eV (0.61 on average) were 25% off, and 100% had the right sign. So rev-vdW-DF2 missed our pass mark (0.2 eV and 25%, with differences under 50% off and 85% right in sign). Trends between faces are barely tested. No measured case had a halogen, a precursor or a large ligand, or was on Mo or a compound.", "In all 26 whole reactions that were checked against tabulated enthalpies (of metal halides, carbonyls and RuO₄), all four methods put the way from the gaseous precursor to the film too far uphill, by a mean 1.6 to 1.9 eV a molecule (47% to 57% of the mean size). Their spread doesn't show this error, and how it's shared among the steps is unknown.", "A random 75 early fragments were searched again, about three times as hard and from another seed. In rev-vdW-DF2 that found a state over 0.1 eV lower (3% of a mean formation energy) in 6 of them, by at most 0.8 eV. The larger ones among them had had about 50 to 65 starts on PET-MAD, where later ones have 112."], "first_starts_that_became_something_else_on_PET-MAD": {"TaH(cyclo[CCHCHCHCH])(CO)*": 9, "TaCpC* + O*": 5, "Ta([O][C]12[CH]3[CH][CH]1[CH]2[CH]3)*": 1}, "formation_energy_eV": {"reaction": "Ta(solid) + 6 CH4(g) + H2O(g) → TaCp(CO)* + 10.5 H2(g)", "rev-vdW-DF2": 5.65, "r²SCAN+rVV10": 6.49, "optB88-vdW": 5.53, "RPBE": 7.37, "range": "1.84 eV, 29% of their mean size (0.96 eV without RPBE)", "signs": "agree"}, "in_rev-vdW-DF2": {"bonded": "Ta to 5 Al and 1 Ta; C to 2 Al and 1 Ta; O to 1 Al", "bonds_to_the_slab_Å": {"Ta1–Al(s)": [2.68, 2.69, 2.77, 2.9, 3.13], "Ta1–Ta(s)": [3.28], "C12–Al(s)": [2.12, 2.34], "C12–Ta(s)": [2.3], "O13–Al(s)": [1.83]}, "own_bonds_Å": {"Ta1–C2": 2.38, "Ta1–C4": 2.41, "C2–C4": 1.42, "Ta1–C6": 2.41, "C4–C6": 1.43, "Ta1–C8": 2.39, "C6–C8": 1.43, "Ta1–C10": 2.37, "C2–C10": 1.43, "C8–C10": 1.43, "Ta1–C12": 2.07, "C12–O13": 1.36}, "bader_charge_e": -1.7, "bader_charges_e": {"Ta1": 0.74, "C2": -0.14, "C4": -0.15, "C6": -0.17, "C8": -0.15, "C10": -0.13, "C12": -0.73, "O13": -1.28}, "work_function_eV": {"clean": 4.01, "with_it": 3.9}, "d_band_centre_of_the_bonded_atoms_when_clean_eV": 0.47, "largest_move_of_a_slab_atom_Å": 0.29, "poses_and_their_eV_above_it_on_the_structures_mesh": [["Ta to 5 Al and 1 Ta; C to 2 Al and 1 Ta; O to 1 Al", 0.0], ["Ta to 5 Al and 1 Ta; C to 2 Al and 1 Ta; O to 2 Al", 0.11], ["Ta to 4 Al and 1 Ta", 0.37], ["Ta to 5 Al and 1 Ta; C to 3 Al; O to 1 Al", 0.43]], "structure_Å": "Ta1 0.00 0.00 1.30; C2 0.15 1.08 3.42; H3 0.55 2.09 3.48; C4 -1.22 0.72 3.26; H5 -2.07 1.40 3.23; C6 -1.29 -0.71 3.21; H7 -2.20 -1.29 3.11; C8 0.03 -1.23 3.36; H9 0.30 -2.28 3.40; C10 0.92 -0.12 3.48; H11 2.00 -0.16 3.59; C12 1.89 0.78 0.96; O13 2.86 1.42 1.66; Ta(s) 2.18 -0.09 -1.15; Al(s) -0.53 -0.15 -1.33; Al(s) -1.78 -2.24 0.04; Al(s) 0.70 2.24 0.01; Al(s) 0.86 -2.34 0.11; Al(s) -1.84 1.91 0.13; Al(s) 3.70 2.01 0.15"}, "run_times": ["a search for a fragment's poses with the learned potential PET-MAD (97 atoms): 1,041 s on 16 vCPUs (AMD EPYC).", "relaxations with a learned potential, and not DFT (97 atoms): 17 s on one shared H100.", "rev-vdW-DF2 relaxation of a slab, 6 runs (84 to 97 atoms): 35 to 634 s each on 16 vCPUs (AMD EPYC, Intel Xeon).", "rev-vdW-DF2 single point on a slab, with a search for lower electronic states, 3 runs (84 to 97 atoms): 18 to 576 s each on 16 vCPUs (AMD EPYC, Intel Xeon).", "r²SCAN+rVV10 single point on a slab, with a search for lower electronic states, 2 runs (84 to 97 atoms): 126 to 177 s each on 16 vCPUs (AMD EPYC).", "optB88-vdW single point on a slab, with a search for lower electronic states, 2 runs (84 to 97 atoms): 29 to 114 s each on 16 vCPUs (AMD EPYC, Intel Xeon).", "RPBE single point on a slab, with a search for lower electronic states, 2 runs (84 to 97 atoms): 28 to 36 s each on 16 vCPUs (AMD EPYC).", "rev-vdW-DF2 force constants of an adsorbate by finite differences in the DFT code, 3 runs (97 atoms): 409 to 859 s each on 16 vCPUs (AMD EPYC, Intel Xeon)."]}